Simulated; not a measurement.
{"formula": "Ca2Ge7O16", "space_group": "P-4b2", "property": "point defect", "of": {"defect": "Ge on Ca's site"}, "method": {"name": "HSE06 supercell at one k-point, with the atoms relaxed from where r²SCAN left them after a search in PBEsol, and corrected for its size, with r²SCAN's changes of energy in a larger supercell of 200 atoms", "program": "VASP 6.6.1, with our DFT code for the band gap and the permittivities, and pydefect 0.10.1 for the correction", "known_error": "This sort of defect wasn't checked systematically, but donors' levels deeper than 0.1 eV were 0.3 eV from measured ones on average, and anion vacancies' 0.5 eV; those tests had no larger supercell and no relaxation in the hybrid."}, "notes": ["Charges from +2 to 0 were calculated, in a supercell of 100 atoms whose images lie 9.3 Å apart. There, at one mean-value k-point, away from Γ, VASP relaxed 13 defect structures with PBEsol, and then, with r²SCAN, the best at each charge that the defect held. A relaxation stops, often at its first step in the second functional, once it is predicted to gain under 4 meV more in the first or 8 meV in the second, and that gain is counted. One that runs out of steps may have up to 50 meV left. The size correction (after Kumagai and Oba) uses a static permittivity of 9.4 to 9.6 by axis.", "Only the nearest neighbours are listed, so longer bonds may be left out.", "The remaining notes are on the crystal's structure and ground state.", "The gap in r²SCAN is typically 20 to 30% too narrow, by our tests."], "caution": "Some of these results are doubtful; see the notes after them.", "structure": {"cell": {"a": 11.372, "c": 4.651}, "sites": [["Ca", "4g", 0.1648, 0.6648, 0], ["Ge", "2d", 0, 0.5, 0.5], ["Ge", "4g", 0.3664, 0.8664, 0], ["Ge", "8i", 0.0666, 0.1875, 0.4904], ["O", "8i", 0.001, 0.3833, 0.2519], ["O", "8i", 0.0279, 0.2806, 0.7759], ["O", "8i", 0.0678, 0.8598, 0.3387], ["O", "8i", 0.1698, 0.2343, 0.2311]], "relaxed_in": "r²SCAN", "starting_structure": "a measured one from the Crystallography Open Database"}, "values": {"host_band_gap_eV": 5.1, "stable_charges": [2, 0], "further_charges_may_be_stable": true, "transition_levels": [{"charges": "+2/0", "above_valence_band_eV": 2.12, "below_conduction_band_eV": 2.98}]}, "ground_state": {"method": "r²SCAN", "program": "our DFT code", "energy_above_hull_meV_per_atom": 2, "magnetic_order": "none"}, "notes_on_the_results": {"notes": ["VASP then relaxed the perfect cell and three of the defect's structures in HSE06, on the same lattice. The perfect cell's atoms moved by up to 0.02 Å, which gained 0.05 eV, and the defect's structures were given the same moves beforehand. The valence-band top is the perfect cell's highest level, moved by r²SCAN's step from its k-point to the true top. The gap of 5.10 eV is HSE06's by our DFT code on r²SCAN's structure, plus the 0.05 eV by which relaxing widened it at the cell's k-point.", "With r²SCAN, VASP also relaxed the states that are stable or nearly so in a larger supercell, of 200 atoms whose images lie 14.7 Å apart, and corrected them likewise. That changed their energies by +0.07 eV at +2, 0.00 eV at +1 and 0.00 eV at 0. HSE06 wasn't run in that cell, and its energies at those charges are given the same changes.", "As the Fermi level rises through the gap, the defect's charge goes from +2 to 0. (+2/0) lies 2.12 eV above the valence-band top and 2.98 eV below the conduction-band bottom. It takes more than one electron at once, but there the charge +1 lies 0.08 eV higher, so near that a negative U isn't shown. No negative state was found to be stable in the gap.", "Counting from the valence-band top, the study from r²SCAN's energies, in HSE06's gap of 5.05 eV on r²SCAN's structure, has (+2/+1) at 2.14 eV; (+1/0) at 2.17 eV.", "At a charge of +2, it has 4 O at 1.82 to 1.88 Å, where Ca had 6 O at 2.29 to 2.52 Å (of which 2 O are now 2.73 to 3.25 Å away), and lies 0.8 Å off the site, and one O atom has moved 0.9 Å towards the defect's site. At a charge of 0, it has 6 O at 2.10 to 2.45 Å, where Ca had 6 O at 2.29 to 2.52 Å.", "The defect's own relaxation in HSE06 gained 0.10 eV at +2, 0.05 eV at +1 and 0.01 eV at 0.", "The following capture's numbers are only for information, and aren't settled, since one of its two states isn't counted as stable. At a charge of +2 the defect can capture an electron from the conduction-band bottom, which frees 2.90 eV. The atoms then move, by 6.0 amu^½ Å in mass-weighted distance, and give 1.54 eV to phonons, so the emission peaks at 1.36 eV. Of that relaxation, 0.30 eV is the correction for the cell's size, mostly for the ions' polarisation beyond it. The motion and its forces are only those within the cell. By the forces that set off that motion, the phonons' mean energy is 54 meV, and so the Huang–Rhys factor is 28. That makes the band 0.68 eV wide at half its height in the cold, and 0.77 eV at 300 K. The two states' parabolas cross 0.30 eV up, which is the classical barrier to capture without light. Any error in HSE06's gap passes into these energies. This capture is at the level (+2/+1), 2.20 eV above the valence-band top and 2.90 eV below the conduction-band bottom. That isn't among the levels above, since the state at a charge of +1 misses being stable by 0.08 eV where it comes nearest. In that state, with one unpaired electron and 44% of the atoms' spin on one Ge, it has 4 O at 1.93 to 2.19 Å, where Ca had 6 O at 2.29 to 2.52 Å (of which 2 O are now 2.67 to 2.85 Å away), and lies 0.5 Å off the site.", "No run was made at a negative charge, since the search stops where PBEsol shows no level of the defect's own for more electrons, so such a state isn't ruled out.", "HSE06 often makes so wide a gap too narrow, by a few tenths of an eV or, in the widest, by over 2 eV, so levels may lie further from one edge or both than is given, and one just inside the true gap may be missed."]}, "run_times": {"this_property": ["Our DFT code, r²SCAN single point (50 atoms, 16 k-points): 20 s on 4 vCPUs (AMD EPYC).", "Our DFT code, HSE06 single point with band energies (50 atoms, 8 k-points, bands at 3 k-points): 2.9 min on 16 vCPUs (AMD EPYC).", "Our DFT code, r²SCAN single point with band energies (50 atoms, 32 k-points, bands at 4 k-points): 15 s on 16 vCPUs (AMD EPYC).", "Our DFT code, r²SCAN DFPT Γ-point phonons, permittivity and Born charges with their ground state (50 atoms, 16 k-points, further k-points of its own for the field's response): 3.5 min on 16 vCPUs (AMD EPYC).", "pydefect, finite-size charge corrections, 14 runs: 2 to 4 s each on 4 vCPUs, summing to 34 s.", "Its runs, timed or not, include those on the perfect crystal, and the semilocal search for the defect's structures."]}}